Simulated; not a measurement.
{"formula": "CH3Cl3Te", "space_group": "P2_1/c", "property": "lattice thermal conductivity", "of": {"temperature_K": 300}, "method": {"name": "the phonons' Boltzmann equation with three-phonon, four-phonon and isotope scattering, and wave-like tunnelling between branches, on forces from r²SCAN+rVV10", "program": "The DFT code, phono3py 4.13 and FourPhonon 1.3, with our own scripts for the force constants", "known_error": "In our tests near 300 K, some in PBEsol, crystals that were too anharmonic for this method or had imaginary modes came out at 0.3 to 4 times the measured value."}, "notes": ["An element's sites are numbered in the order in which the structure lists them.", "Wavevectors q are in the reciprocal axes of the conventional cell.", "The values leave out spin–orbit coupling.", "The remaining notes are on the crystal's structure and ground state.", "The gap in r²SCAN+rVV10 is typically 20 to 30% too narrow, by our tests."], "caution": "Some of these results are doubtful; see the notes after them.", "structure": {"cell": {"a": 10.332, "b": 6.287, "c": 10.613, "beta": 121.32}, "sites": [["C", "4e", 0.2196, 0.0409, 0.0411], ["H", "4e", 0.1731, 0.582, 0.4567], ["H", "4e", 0.132, 0.1426, 0.0363], ["H", "4e", 0.3061, 0.1335, 0.037], ["Te", "4e", 0.3254, 0.6186, 0.7473], ["Cl", "4e", 0.1569, 0.0359, 0.3119], ["Cl", "4e", 0.1596, 0.5835, 0.1445], ["Cl", "4e", 0.4964, 0.2467, 0.3648]], "relaxed_in": "r²SCAN+rVV10", "starting_structure": "a measured one from the Crystallography Open Database"}, "values": {"conductivity_W_per_m_K": null}, "ground_state": {"method": "r²SCAN+rVV10", "program": "dft", "energy_above_hull_meV_per_atom": 8, "magnetic_order": "none"}, "notes_on_the_results": {"notes": ["The conductivity isn't settled, since at 300 K the calculated widths of its phonons are on average 86.9% of their frequencies, counting none as over 100%, and we trust this perturbation theory only up to 8%. Without four-phonon scattering, whose calculated rates are unsure once they are so high, the mean width would be 20.2%. The fitted force constants give no imaginary phonon.", "The mesh of phonons is too coarse for it. Much of the heat would pass by tunnelling between modes, which this method overestimates in a crystal of weakly bound layers, chains or molecules. The solution itself came to 2.41 W/(m K), as a mean over directions. That and the figures below may be far off, and count as no values. In our tests, crystals that were too anharmonic mostly came out at 0.4 to 0.9 times their measured conductivities, but CuI at 4 times. The force constants were fitted to the forces in 70 randomly displaced supercells, with Born charges found by perturbation theory with r²SCAN.", "By direction, the solution came to 3.20 W/(m K) along a, 2.64 along b and 1.86 along c, and its principal values are 1.39, 2.64 and 3.20. The lowest lies along the normal to a and b. The lowest isn't settled, since much of it is tunnelling between modes, which this method overestimates across weakly bound layers or chains. The middle principal value, 2.64, may be too high, since 100% of it is tunnelling between modes, which this method overestimates across weakly bound chains or molecules.", "The heat capacity is 1.46 MJ/(m³ K). In displacements as large as classical thermal motion's, the cubic forces are 18% of the harmonic ones. The strongest bonds set that figure, which says little of a loosely held atom. Over all the modes, most of which carry little heat, the phonons' widths are on average 86.9% of their frequencies, and would be 20.2% without four-phonon scattering. Four-phonon collisions make 78% of the scattering of those that carry the heat.", "Half of the heat is carried by phonons below 26 cm⁻¹, and nine tenths below 340, in a spectrum that reaches 3182 and whose widest gap runs from 1425 to 3052. Half is carried by free paths of over 0.43 nm, in modes that hold 0.41% of the heat capacity. Half is carried by phonons that are faster than 1.3 km/s, and half by those that live longer than 0.39 ps. These medians follow whichever modes still carry the heat, so more scattering can raise them.", "By frequency, in steps of 50 cm⁻¹ from zero, the shares of the heat are 57, 6, 0, 1, 1, 0 and 35%. By branch, counted from the lowest at each wavevector, the first 6 carry 28, 14, 10, 1, 2 and 0%, and the other 90 together 46%.", "These are the 8 modes with the largest shares of the heat on this mesh of 175 wavevectors, each with its number of equivalent wavevectors, its frequency, speed and lifetime, and their joint share: branch 1 at q = (0, 0, 1/5), ×2, 10 cm⁻¹, 1.5 km/s, 3.2 ps, 11.7%; branch 1 at q = (1/5, 0, −1/5), ×2, 10 cm⁻¹, 1.4 km/s, 2.4 ps, 8.7%; branch 3 at q = (1/5, 0, −1/5), ×2, 20 cm⁻¹, 2.6 km/s, 0.52 ps, 5.7%; branch 2 at q = (0, 0, 1/5), ×2, 11 cm⁻¹, 1.5 km/s, 0.80 ps, 2.9%; branch 1 at q = (1/5, 0, 1/5), ×2, 14 cm⁻¹, 1.2 km/s, 1.4 ps, 2.6%; branch 2 at q = (1/5, 0, 0), ×2, 9 cm⁻¹, 1.3 km/s, 0.80 ps, 2.4%; branch 3 at q = (1/5, 0, 0), ×2, 19 cm⁻¹, 2.4 km/s, 0.20 ps, 1.9%; branch 56 at q = (0, 1/7, 1/5), ×4, 327 cm⁻¹, 1.6 km/s, 0.39 ps, 1.8%. The modes nearest Γ also stand for the longer waves that the mesh misses, so their shares, and those of the lowest frequencies, depend on the mesh. The four-phonon rates are sampled at random, so the lifetime and share of a mode that is scattered mostly that way can be far off.", "It would be 5% higher without four-phonon scattering, the same with one isotope of each element, and the same by relaxation times, which treat every collision as resisting the flow. Tunnelling between modes gives 100% of it, or 2.4 W/(m K), which is left out of the shares of the heat above. In grains of 100 nm, whose walls scatter every phonon, it is 2.41 W/(m K), or 100% as much. That includes 2.4 W/(m K) of tunnelling, which was calculated again with the walls' scattering added to the modes' widths. Of the heat in those grains, tunnelling aside, half is carried below 29 cm⁻¹ and nine tenths below 340, and the lowest three branches carry 50%. Tunnelling isn't calculated again for the mean values without four-phonon scattering and with one isotope of each element, but is held at 2.4 W/(m K).", "By the fitted force constants, the lowest optical mode at Γ is 28 cm⁻¹, with 51% of its kinetic energy on Cl (28% on Cl2 and 17% on Cl1) and 39% on Te; and the lowest mode of the waves that double the cell, at q = (1/2, 0, 0), is 13 cm⁻¹, moving the atoms mostly along b, with 50% of its kinetic energy on Te and 45% on Cl (18% on Cl1 and 15% on Cl2). Under 40 cm⁻¹ the fit can be off by tens of cm⁻¹, and can hide a weak instability. A mode can be low because its atoms are heavy, so these shares needn't show which atom is held most loosely.", "At 300 K its phonons are strongly damped. Heat then also shifts their frequencies, which is left out, and can change the value by a third or more. The widths and the four-phonon share may be too high, and the conductivity too low, since the crystal has stiff bonds, with phonons up to 3182 cm⁻¹, and where such bonds swing, as in a molecular ion, this method can overstate four-phonon scattering. Hydrogen's zero-point motion is large, and its effect on the force constants is left out. In our test, r²SCAN gave LiH 1.5 times its measured conductivity, and NaH 3 times a pressed pellet's.", "Its harmonic spectrum, by frozen waves, leaves it unsettled whether any mode is imaginary."]}, "run_times": {"this_property": ["Drawing of randomly displaced supercells: 3 s on 4 vCPUs (Intel Xeon).", "r²SCAN+rVV10 single point, 74 runs: from 7 s (96 atoms, 1 k-point) to 32 s (160 atoms, 4 k-points) on 16 vCPUs (AMD EPYC), summing to 19 min.", "r²SCAN DFPT permittivity and Born charges with their ground state (32 atoms, 24 k-points, further k-points of its own for the field's response): 21 s on 16 vCPUs (AMD EPYC).", "phono3py and FourPhonon, phonon Boltzmann transport with three-phonon scattering and randomly sampled four-phonon processes, after a fit of force constants to given forces (32 atoms, 175 three-phonon q-points): 12 min on 16 vCPUs (AMD EPYC).", "Together these used 8.2 vCPU-hours."]}}